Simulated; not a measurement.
{"series": "Loss of an alkene from OtBu in Si(OtBu)Z3, in the gas", "what_changes": "the ligand Z, which stays", "about": "These values are gathered from the members' own records, and the series may have further members that aren't given here. A pair of members is compared in the methods that have both. The methods disagree on it if two put it in opposite orders, each by more than any stated margin, and it's otherwise too close to tell if one is within that margin. Signs are counted likewise. A percentage is null where the mean size is within the margin. Agreement between methods doesn't show that they're right.", "quantities": [{"quantity": "the reaction's enthalpy at 298 K, in kJ/mol", "methods_and_checks": ["Single points, in Gaussian bases, on PBE0-D3(BJ) structures, with shared vibrational and spin–orbit terms. CCSD(T) is in a triple-zeta basis, with MP2's correction to quadruple zeta. A member may never have been made. The check that follows covers only the members that are marked as within it. On 16 measured enthalpies of reductive elimination (of H2, CH4, SiH4 or a halogen, mostly from groups 13 and 14), ωB97M-V is off by a mean of 11 kJ/mol (3.7%), and passes the marks that were set beforehand."], "members": [{"member": "SiH3(OtBu) (Z = H)", "ωB97M-V": 61.5, "PBE0-D3(BJ)": 65.1, "r²SCAN-D4": 62.5, "ωB97M(2)": 62.5, "CCSD(T)": 58.1}, {"member": "SiMe3(OtBu) (Z = Me)", "ωB97M-V": 58.6, "PBE0-D3(BJ)": 61.3, "r²SCAN-D4": 57.9, "ωB97M(2)": 58.8, "CCSD(T)": 55.5}, {"member": "SiF3(OtBu) (Z = F)", "ωB97M-V": 67.3, "PBE0-D3(BJ)": 69.8, "r²SCAN-D4": 68.0, "ωB97M(2)": 67.5, "CCSD(T)": 62.2}, {"member": "SiCl3(OtBu) (Z = Cl)", "ωB97M-V": 67.6, "PBE0-D3(BJ)": 70.6, "r²SCAN-D4": 66.5, "ωB97M(2)": 68.9, "CCSD(T)": 64.3}, {"member": "Si(NMe2)3(OtBu) (Z = NMe2, dimethylamido)", "ωB97M-V": 64.7, "PBE0-D3(BJ)": 65.7, "r²SCAN-D4": 62.4, "ωB97M(2)": 63.6, "CCSD(T)": 60.2}, {"member": "Si(OMe)3(OtBu) (Z = OMe, methoxo)", "ωB97M-V": 64.8, "PBE0-D3(BJ)": 66.8, "r²SCAN-D4": 64.4, "ωB97M(2)": 64.8, "CCSD(T)": 60.5}, {"member": "Si(OtBu)4 (Z = OtBu, tert-butoxo)", "ωB97M-V": 70.5, "PBE0-D3(BJ)": 70.9, "r²SCAN-D4": 67.4, "ωB97M(2)": 68.9}], "agreement": {"margin": 4.0, "all methods": {"on_each_member's_sign": {"agree": 7, "disagree": 0}, "on_each_pair's_order": {"agree": 8, "disagree": 0, "too_close_to_tell": 13}}, "PBE0-D3(BJ) against ωB97M-V": {"on_each_member's_sign": {"agree": 7, "disagree": 0}, "on_each_pair's_order": {"agree": 10, "disagree": 0, "too_close_to_tell": 11}, "mean_difference": 2.17, "mean_absolute_difference_as_percent_of_the_mean_size": 3.3, "mean_absolute_difference_in_changes_between_members_as_percent_of_their_mean_size": 28.3}, "r²SCAN-D4 against ωB97M-V": {"on_each_member's_sign": {"agree": 7, "disagree": 0}, "on_each_pair's_order": {"agree": 8, "disagree": 0, "too_close_to_tell": 13}, "mean_difference": -0.843, "mean_absolute_difference_as_percent_of_the_mean_size": 2.0, "mean_absolute_difference_in_changes_between_members_as_percent_of_their_mean_size": 37.6}, "ωB97M(2) against ωB97M-V": {"on_each_member's_sign": {"agree": 7, "disagree": 0}, "on_each_pair's_order": {"agree": 10, "disagree": 0, "too_close_to_tell": 11}, "mean_difference": 0.0, "mean_absolute_difference_as_percent_of_the_mean_size": 1.2, "mean_absolute_difference_in_changes_between_members_as_percent_of_their_mean_size": 25.9}, "CCSD(T) against ωB97M-V": {"on_each_member's_sign": {"agree": 6, "disagree": 0}, "on_each_pair's_order": {"agree": 6, "disagree": 0, "too_close_to_tell": 9}, "mean_difference": -3.95, "mean_absolute_difference_as_percent_of_the_mean_size": 6.2, "mean_absolute_difference_in_changes_between_members_as_percent_of_their_mean_size": 23.2}}}, {"quantity": "the saddle point's enthalpy over the separate reactants at 298 K, in kJ/mol", "methods_and_checks": ["Single points, in Gaussian bases, on PBE0-D3(BJ) structures, with shared vibrational and spin–orbit terms. CCSD(T) is in a triple-zeta basis, with MP2's correction to quadruple zeta. A member may never have been made. The check that follows covers only the members that are marked as within it. A check on 9 measured activation energies (of β-hydride elimination from alkyls of B, Al and Ga, and of the decay of SiH4, Si2H6 and GeH4) missed its marks, as only 5 gave a saddle in PBE0. With ωB97M-V added for such saddles, 9 of the same cases give one, and ωB97M-V is off by a mean of 10 kJ/mol (6.3%), and most on Si2H6, whose saddle lies under its products. Its changes between like molecules are 83% off, and too few are clear for a verdict."], "members": [{"member": "SiH3(OtBu) (Z = H)", "ωB97M-V": 231.4, "PBE0-D3(BJ)": 223.3, "r²SCAN-D4": 207.0, "ωB97M(2)": 234.9, "CCSD(T)": 241.3}, {"member": "SiMe3(OtBu) (Z = Me)", "ωB97M-V": 239.6, "PBE0-D3(BJ)": 231.3, "r²SCAN-D4": 215.2, "ωB97M(2)": 241.0, "CCSD(T)": 246.1}, {"member": "SiF3(OtBu) (Z = F)", "ωB97M-V": 201.8, "PBE0-D3(BJ)": 196.7, "r²SCAN-D4": 183.5, "ωB97M(2)": 206.9, "CCSD(T)": 215.2}, {"member": "SiCl3(OtBu) (Z = Cl)", "ωB97M-V": 190.3, "PBE0-D3(BJ)": 185.4, "r²SCAN-D4": 170.2, "ωB97M(2)": 195.1, "CCSD(T)": 202.9}, {"member": "Si(NMe2)3(OtBu) (Z = NMe2, dimethylamido)", "ωB97M-V": 238.5, "PBE0-D3(BJ)": 229.8, "r²SCAN-D4": 213.4, "ωB97M(2)": 240.7, "CCSD(T)": 246.3}, {"member": "Si(OMe)3(OtBu) (Z = OMe, methoxo)", "ωB97M-V": 226.6, "PBE0-D3(BJ)": 220.1, "r²SCAN-D4": 204.9, "ωB97M(2)": 230.3, "CCSD(T)": 237.2}, {"member": "Si(OtBu)4 (Z = OtBu, tert-butoxo)", "ωB97M-V": 231.7, "PBE0-D3(BJ)": 224.9, "r²SCAN-D4": 208.9, "ωB97M(2)": 234.6}], "agreement": {"margin": 4.0, "all methods": {"on_each_member's_sign": {"agree": 7, "disagree": 0}, "on_each_pair's_order": {"agree": 17, "disagree": 0, "too_close_to_tell": 4}}, "PBE0-D3(BJ) against ωB97M-V": {"on_each_member's_sign": {"agree": 7, "disagree": 0}, "on_each_pair's_order": {"agree": 18, "disagree": 0, "too_close_to_tell": 3}, "mean_difference": -6.91, "mean_absolute_difference_as_percent_of_the_mean_size": 3.1, "mean_absolute_difference_in_changes_between_members_as_percent_of_their_mean_size": 8.6}, "r²SCAN-D4 against ωB97M-V": {"on_each_member's_sign": {"agree": 7, "disagree": 0}, "on_each_pair's_order": {"agree": 17, "disagree": 0, "too_close_to_tell": 4}, "mean_difference": -22.4, "mean_absolute_difference_as_percent_of_the_mean_size": 10.1, "mean_absolute_difference_in_changes_between_members_as_percent_of_their_mean_size": 14.0}, "ωB97M(2) against ωB97M-V": {"on_each_member's_sign": {"agree": 7, "disagree": 0}, "on_each_pair's_order": {"agree": 19, "disagree": 0, "too_close_to_tell": 2}, "mean_difference": 3.37, "mean_absolute_difference_as_percent_of_the_mean_size": 1.5, "mean_absolute_difference_in_changes_between_members_as_percent_of_their_mean_size": 7.6}, "CCSD(T) against ωB97M-V": {"on_each_member's_sign": {"agree": 6, "disagree": 0}, "on_each_pair's_order": {"agree": 14, "disagree": 0, "too_close_to_tell": 1}, "mean_difference": 10.1, "mean_absolute_difference_as_percent_of_the_mean_size": 4.6, "mean_absolute_difference_in_changes_between_members_as_percent_of_their_mean_size": 13.7}}}]}